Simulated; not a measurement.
{"fragment": "TiBr4", "formula": "TiBr4", "covered_by": "Ti*, 25 in the cell, or 17.9 a nm²", "face": "Al₃Ti(110)", "about": "Part of a network of reactions for the thermal atomic layer deposition of Al3Ti on itself. The slab was cut from the crystal at rev-vdW-DF2's lattice (a = 3.833, c = 8.610 Å), and is 8.1 Å thick, with its lowest 57% of atoms held and Al outermost. In rev-vdW-DF2 it had the lowest surface energy of 23 endings of 9 low-index faces that aren't polar, each in its smallest cell, at chemical potentials midway between those of the film's equilibria with its two neighbouring solids. In rev-vdW-DF2's tests of this slab with Cl, CO and an adatom, a finer k-mesh than the energies' moved an energy of adsorption by up to 0.03 eV (1.9%), a wider cell (where the site was the same) by 0.007 eV (0.5%), and more held layers by 0.07 eV (4.5%), where the percentages are of those energies' mean size.", "method": "Plane-wave PAW DFT in our DFT code. rev-vdW-DF2 made the structures and vibrations, from starts that learned potentials proposed, and r²SCAN+rVV10, optB88-vdW and RPBE are single points on those structures. optB88-vdW is close kin to rev-vdW-DF2, so their agreement shows little. RPBE has no dispersion, so it binds large fragments too weakly, to the slab and to each other. A star marks what is adsorbed. Energies are electronic, with no zero-point energy unless they say so. PET-MAD ran with D3 dispersion. The slab is Al66Ti18, with its lowest 48 atoms held, in a cell of 1.40 nm² by 27.5 Å, with a dipole correction. Its k-mesh is 2×2 shifted for structures and 3×3 shifted for energies, which are extrapolated from a Gaussian smearing of 0.2 eV. Each energy had a search for lower electronic states. rev-vdW-DF2's also tested for a magnet, and the other methods have spin only where it found one. But r²SCAN+rVV10, which favours magnets, was tried with spin on this layer in any case. In a bond or a structure the slab's atoms are marked (s) and the layer's (l), and z is from the slab's highest atom under the layer alone. Atoms count as bonded within 1.22 times the sum of their covalent radii plus 0.1 Å, and hollows of different stacking aren't told apart. Wavenumbers are with the slab held still, so by the reduced mass the stretch of a bond to one of its atoms is too low, by up to about half where that atom is much the lighter. The layer is held still too, so the stretch of a heavy atom's bond to one of its light atoms can be several times too low. The layer serves as the surface. Its atoms stay near their places in the lowest arrangement found in which all touch the slab, and none of the slab's moves by over about 1.8 Å. Each energy is taken against that layer alone. Whatever the equation names is added to the whole layer. Whether such a layer would form, or last at a process's temperature, isn't tested here.", "the_layer_alone_in_rev-vdW-DF2": {"copies_by_their_bonds": {"Ti to 1 Al": 11, "Ti to 4 Al and 1 Ti": 6, "Ti to 5 Al": 6, "Ti to 2 Al": 2}, "contacts_of_bonding_length_between_copies": {"Ti–Ti": 77}, "it_rebuilds_the_face": "It moves atoms of the slab by up to about 1.1 Å."}, "known_errors": ["Against 9 binding energies of H, O and small molecules on Ru, Rh and Ir, derived from measurements, the mean absolute error was 0.33 eV (29% of the mean size) in rev-vdW-DF2, 0.49 (43%) in r²SCAN+rVV10, 0.33 (29%) in optB88-vdW and 0.29 (25%) in RPBE. In rev-vdW-DF2, all of them were too strong. RPBE's error is mostly that of NH₃ and two alkanes, which it binds too weakly or not at all. In rev-vdW-DF2, 7 differences between them of over 0.2 eV (0.61 on average) were 25% off, and 100% had the right sign. So rev-vdW-DF2 missed our pass mark (0.2 eV and 25%, with differences under 50% off and 85% right in sign). Trends between faces are barely tested. No measured case had a halogen, a precursor or a large ligand, or was on Mo or a compound.", "In all 26 whole reactions that were checked against tabulated enthalpies (of metal halides, carbonyls and RuO₄), all four methods put the way from the gaseous precursor to the film too far uphill, by a mean 1.6 to 1.9 eV a molecule (47% to 57% of the mean size). Their spread doesn't show this error, and how it's shared among the steps is unknown.", "That check is of clean faces. Among spectators only two values were checked, water's binding among O on Ru and CO's barrier to burning among O on Rh (with 0.44 of a layer, against the measured 0.5), and the mean absolute error was 0.18 eV (20% of the mean size) in rev-vdW-DF2, 0.33 (37%) in r²SCAN+rVV10, 0.18 (21%) in optB88-vdW and 0.27 (30%) in RPBE. These are too few for a pass.", "A lower arrangement may exist. A fragment that is no step's reactant has seldom had such a start.", "Of 161 random states and tops on covered faces, a search twice as long from another seed found one lower by over 0.1 eV for 29 (18%), by 1.12 eV at most, and only a higher one for 25. It found one for 1 of the 2 that had none.", "In 14 random cases with no spin in the narrower cells, VASP's r²SCAN+rVV10 gave the saddles' heights over their two ends within 0.008 eV of this program's on average (1.0% of their mean size), and 0.04 eV at worst."], "search": "The learned potential PET-MAD relaxed 112 starts, and then 96 changes to the lowest. The starts brought the free molecule down onto the layer, and as that could bond its centre to the surface, 72 more were docked. Another learned potential relaxed the lowest again, with more starts. DFT relaxed 6 of the proposed structures.", "reaction": "TiBr4(g) → TiBr4*", "its_energy_eV": {"covered": {"rev-vdW-DF2": -6.53, "r²SCAN+rVV10": -6.95, "optB88-vdW": -6.5, "RPBE": -4.46, "range": "2.49 eV, 41% of their mean size (0.45 eV without RPBE)", "signs": "agree"}, "clean": {"rev-vdW-DF2": -2.3, "r²SCAN+rVV10": -2.47, "optB88-vdW": -2.31, "RPBE": -1.0}}, "rise_from_the_clean_face_eV": {"rev-vdW-DF2": -4.23, "r²SCAN+rVV10": -4.48, "optB88-vdW": -4.19, "RPBE": -3.45, "range": "1.03 eV, 25% of their mean size (0.29 eV without RPBE)", "signs": "agree"}, "in_rev-vdW-DF2": {"bonded": "Ti to 6 Ti; Br to 3 Ti (×2); Br to 4 Ti; Br to 2 Ti", "bonded_on_the_clean_face": "Ti to 4 Al and 1 Ti; Br to 1 Al (×4)", "bonds_to_the_slab_Å": {"Ti1–Ti(l)": [2.44, 2.82, 2.88, 2.92, 2.97, 3.35], "Br2–Ti(l)": [2.69, 2.72, 2.75], "Br3–Ti(l)": [2.67, 2.7, 2.74], "Br4–Ti(l)": [2.7, 2.8, 2.83, 2.97], "Br5–Ti(l)": [2.6, 2.79]}, "own_bonds_Å": {"Ti1–Br2": 2.92, "Ti1–Br3": 2.75, "Ti1–Br4": 2.74, "Ti1–Br5": 2.76}, "bader_charge_e": "not given, as its basins were doubtful", "work_function_eV": {"the_layer_alone": 3.64, "with_it": 3.76}, "moment_of_the_cell_μB": 0.53, "wavenumbers_cm-1": "55 56 66 75 83 88 98 107 116 125 135 137 153 175 196", "structure_Å": "Ti1 0.00 0.00 2.77; Br2 -0.52 2.48 4.23; Br3 2.58 0.86 3.20; Br4 -2.68 -0.38 3.19; Br5 0.26 -2.30 4.27; Ti(l) -0.14 0.11 0.33; Ti(l) -1.34 -2.53 1.99; Ti(l) 1.01 2.61 1.94; Ti(l) -1.74 2.09 1.83; Ti(l) 1.15 -2.39 1.82; Ti(l) 2.55 -0.02 0.61; Ti(l) -1.41 4.53 2.74; Ti(l) 3.98 2.78 1.92; Ti(l) -2.83 -0.06 0.51; Ti(l) -4.14 -2.43 1.89"}, "doubts": ["Some of these results are doubtful; see the notes after them."], "notes_on_the_results": {"doubts": ["TiBr4* moves distant atoms of the slab or the layer by up to 0.94 Å, so its energy may include a change of the face itself.", "TiBr4* had the program's warning on its electronic state: unconfirmed state.", "TiBr4* has a pose 0.50 eV lower in rev-vdW-DF2 that counts as broken, though its Ti–Br distance is only 3.43 Å, so its energy depends on where a bond is taken to end.", "In rev-vdW-DF2 3 of 6 starts of TiBr4* didn't stay as they were. The lowest of those became TiBr3* + Br*, 0.76 eV below the given state, which may be short-lived.", "On PET-MAD 108 of 112 starts of TiBr4* broke up, so it may split as it lands. Its state is only the lowest that stayed whole.", "TiBr4* on the clean face has a moment in r²SCAN+rVV10 that differs from rev-vdW-DF2's by over 2 μB, so that energy may include the slab's own magnetism.", "TiBr4* on the clean face had the program's warning on its electronic state: unconfirmed state.", "The layer alone had the program's warning on its electronic state: changed order."]}, "run_times": ["a search for a fragment's layers with the learned potential PET-MAD (114 atoms): 2,484 s on 16 vCPUs (AMD EPYC).", "anneals by molecular dynamics, and relaxations with a learned potential, and not DFT (109 atoms): 107 s on one shared H100.", "relaxations with a learned potential, and not DFT, 2 runs (109 to 114 atoms): 1 to 38 s each on one shared H100.", "rev-vdW-DF2 relaxation of a slab in our DFT code, 9 runs (109 to 114 atoms): 328 to 912 s each on 16 vCPUs (AMD EPYC, Intel Xeon).", "rev-vdW-DF2 single point on a slab in our DFT code, with a search for lower electronic states, 4 runs (109 to 114 atoms): 36 to 718 s each on 16 vCPUs (AMD EPYC, Intel Xeon).", "a search for a fragment's poses with the learned potential PET-MAD (114 atoms): 2,316 s on 16 vCPUs (Intel Xeon).", "r²SCAN+rVV10 single point on a slab in our DFT code, with a search for lower electronic states (109 atoms): 441 s on 16 vCPUs (Intel Xeon).", "optB88-vdW single point on a slab in our DFT code, with a search for lower electronic states (109 atoms): 60 s on 16 vCPUs (AMD EPYC).", "RPBE single point on a slab in our DFT code, with a search for lower electronic states (109 atoms): 184 s on 16 vCPUs (Intel Xeon).", "r²SCAN+rVV10 single point on a slab in our DFT code, with a search for lower electronic states, 2 runs (109 to 114 atoms): 2,015 to 3,512 s each on 32 vCPUs (AMD EPYC).", "rev-vdW-DF2 single point on a slab in our DFT code, with a search for lower electronic states (114 atoms): 498 s on 32 vCPUs (Intel Xeon).", "rev-vdW-DF2 force constants of an adsorbate by finite differences in our DFT code (114 atoms): 1,918 s on 16 vCPUs (Intel Xeon).", "optB88-vdW single point on a slab in our DFT code, with a search for lower electronic states (114 atoms): 458 s on 32 vCPUs (AMD EPYC).", "RPBE single point on a slab in our DFT code, with a search for lower electronic states (114 atoms): 371 s on 32 vCPUs (AMD EPYC)."]}